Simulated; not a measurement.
{"formula": "Ba4YPu3O12", "space_group": "Im-3m", "property": "relaxed structure and formation energy", "method": {"name": "r²SCAN", "program": "dft", "known_error": "On compounds of Pa to Cm in our tests, with or without rVV10, it missed over 50 measured formation enthalpies by 0.07 to 0.08 eV per atom and 147 volumes by 2.2% on average."}, "notes": ["A learned potential took the relaxation's first steps, and DFT finished it. No distortion of lower symmetry was looked for, except any that an order of spins or orbitals brings, so the crystal may be unstable against one.", "The values with spin–orbit coupling rest on a further run, with no atom moved and the spins started along c. All the others leave it out. With Pa to Cm we haven't tested the coupling's effect on the formation energy against measurement, and it can differ much between functionals and between programs.", "The hull is built from a list of measured and predicted phases of these elements, in the same method. Most of those were relaxed by a learned potential and then loosely by DFT, which in a few left the potential's cell as it was.", "In our tests the cohesive energies of 22 transition metals missed by 0.4 eV per atom on average, and a compound carries its elements' errors in proportion.", "In our tests the cohesive energies of Th to Cm missed by up to 1 eV per atom.", "The density takes Pu's mass number as 244.", "The states at the Fermi level are averaged over about 0.1 eV.", "A label such as O1 counts that element's sites, in the structure's order.", "The formation energy is relative to bcc Ba, hcp Y (ferromagnetic in r²SCAN, unlike the real metal; the moments lower that metal by about 40 meV per Y atom), distorted δ-Pu (not its usual form, antiferromagnetic in r²SCAN, unlike the real metal) and O₂ molecules.", "Our list of phases has no other structure of this formula, so none was compared.", "A partly filled 5f shell has several states in r²SCAN, and a calculation can end in one that is up to 0.1 eV per atom above the lowest, with another gap and another ranking of the magnetic orders.", "The moments on plutonium are the spins alone, without the orbital moment, which opposes the spin and is usually as large or larger. The real moments on plutonium, and their order, may be quite different, or they may vanish.", "Plutonium has no stable isotope, so this crystal is radioactive.", "r²SCAN can give a metal moments that are too large, or that the real one lacks, and can choose the wrong order."], "values": {"formation_energy_eV_per_atom": -3.319, "energy_above_hull_meV_per_atom": 37, "cohesive_energy_eV_per_atom": 6.12, "band_gap_eV": 0.0, "states_at_fermi_level_per_eV_per_atom": 0.76, "unenhanced_sommerfeld_coefficient_mJ_per_K2_per_mol_of_atoms": 1.8, "density_g_per_cm3": 7.78, "volume_Å3_per_atom": 16.67, "magnetic_order": "antiferromagnetic", "kind_of_order_is_decided_in_this_method": true, "net_moment_μB_per_formula_unit": 0.0, "formation_energy_with_spin_orbit_eV_per_atom": -3.355, "band_gap_with_spin_orbit_eV": 0.0, "states_at_fermi_level_with_spin_orbit_per_eV_per_atom": 0.76, "dimensions_of_bonding": 3, "is_polar": false, "nearest_neighbours_Å": {"Pu–O": 2.13, "Y–O": 2.23, "Ba–O": 3.09}, "neighbours": {"Ba": "12 O at 3.09 Å [BaO₁₂ cuboctahedron]", "Y": "6 O at 2.23 Å [YO₆ octahedron]", "Pu": "6 O (2 at 2.13 and 4 at 2.18 Å) [PuO₆ octahedron]", "O1": "2 Pu at 2.18 Å (180° apart) and 4 Ba at 3.09 Å", "O2": "1 Pu at 2.13 Å, 1 Y at 2.23 Å and 4 Ba at 3.09 Å"}, "shortest_distances_of_other_pairs_Å": {"Ba–Y": 3.78, "Ba–Pu": 3.78}, "lowest_mixture_of_other_formulas": [{"formula": "BaPuO3", "space_group": "Pnma", "share_of_atoms": 0.5, "formation_energy_eV_per_atom": -3.34, "structure_is_from": "the Materials Project"}, {"formula": "Ba2YPuO6", "space_group": "I4/m", "share_of_atoms": 0.5, "formation_energy_eV_per_atom": -3.372, "structure_is_from": "Alexandria"}], "energy_above_that_mixture_meV_per_atom": 37}, "structure": {"cell": {"a": 8.736}, "sites": [["Ba", "8c", 0.25, 0.25, 0.25], ["Y", "2a", 0, 0, 0], ["Pu", "6b", 0, 0.5, 0.5], ["O", "12d", 0.25, 0, 0.5], ["O", "12e", 0.2558, 0, 0]], "relaxed_in": "r²SCAN", "before_relaxation": {"source": "a calculated one from the Alexandria database", "space_group": "Im-3m", "cell": {"a": 8.797}, "sites": [["Ba", "8c", 0.25, 0.25, 0.25], ["Y", "2a", 0, 0, 0], ["Pu", "6b", 0, 0.5, 0.5], ["O", "12d", 0.25, 0, 0.5], ["O", "12e", 0.2563, 0, 0]]}}, "notes_on_the_results": {"notes": ["Through its 12 O, Ba shares faces with 6 Ba, 2 Y and 6 Pu, and corners with 12 Ba. Through its 6 O, Y shares faces with 8 Ba, and corners with 6 Pu. Through its 6 O, Pu shares faces with 8 Ba, and corners with 2 Y and 4 Pu (Pu–O–Pu 180°).", "Any gap is under 0.05 eV. Its Fermi level lies less than 0.1 eV above a gap of about 0.6 eV, with 4 electrons between them for every 40 atoms, and less than 0.1 eV below a gap of about 1.1 eV, with 2 holes between them for every 40 atoms. r²SCAN puts the filled 5f levels of plutonium too high and the empty ones too low, which can close a gap. Such salts are usually insulators, so the real crystal may well have a gap."]}, "run_times": {"relaxation_and_ground_state": ["The learned potential PET-OMat, first guess at the structure, which DFT may not use (20 atoms): 7 s on 4 vCPUs (AMD EPYC).", "r²SCAN single point, 10 runs (20 atoms, spin-polarised): from 36 s to 2.1 min (both of those: 4×4×4 k-mesh, light settings) on 4 vCPUs (Intel Xeon), summing to 12 min.", "r²SCAN single point, 12 runs (spin-polarised): from 12 s (20 atoms, 7×7×7 k-mesh) to 3.6 min (40 atoms, 54 k-points, light settings) on 16 vCPUs, summing to 7.8 min.", "r²SCAN relaxation, 3 runs (20 atoms, spin-polarised): from 46 s (5×5×5 k-mesh, 4 steps) to 2.7 min (5×5×5 k-mesh, 8 steps) on 16 vCPUs (Intel Xeon), summing to 6.0 min.", "r²SCAN single point with band energies (40 atoms, 128 k-points, bands at 36 k-points, spin-polarised): 99 s on 16 vCPUs (Intel Xeon).", "r²SCAN single point with density of states (40 atoms, 32 k-points, 256-point k-mesh for the density of states, spin-polarised): 18 s on 16 vCPUs (AMD EPYC).", "r²SCAN+SOC single point with density of states (40 atoms, 32 k-points, 256-point k-mesh for the density of states): 17 min on 16 vCPUs (AMD EPYC).", "Together these used 9.6 vCPU-hours."]}}